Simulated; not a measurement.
{"formula": "ScTi2NbN4", "space_group": "P2/m", "property": "Bader charges", "method": {"name": "r²SCAN, with Bader's analysis of the density", "program": "our DFT code", "known_error": "In our tests on over 100 crystals, our DFT code's and VASP's mean charges of an element differed by 0.01 e in the median, and by about 0.3 e at most, in perchlorates, where our DFT code's match a calculation with all the electrons."}, "notes": ["A Bader charge is not an oxidation state: in a salt it's usually smaller, and in an alloy it also counts how the atoms share the space.", "Our own script averages the atoms' charges, and gives any maximum of the density on a bond between two like atoms of a non-metal or metalloid to those atoms.", "Electrons between the atoms, as in an electride, count as an atom's unless the density has a maximum there."], "values": {"mean_charges_e": {"Sc": 1.76, "Ti": 1.86, "Nb": 1.87, "N": -1.84}, "mean_basin_volumes_Å3": {"Sc": 8.3, "Ti": 7.8, "Nb": 11.1, "N": 11.6}}, "structure": {"cell": {"a": 5.304, "b": 3.057, "c": 5.318, "beta": 109.24}, "sites": [["Sc", "1a", 0, 0, 0], ["Ti", "1e", 0.5, 0.5, 0], ["Ti", "1g", 0.5, 0, 0.5], ["Nb", "1f", 0, 0.5, 0.5], ["N", "2m", 0.2623, 0, 0.7548], ["N", "2n", 0.2618, 0.5, 0.2545]], "relaxed_in": "r²SCAN", "starting_structure": "a calculated one from the Alexandria database"}, "ground_state": {"method": "r²SCAN", "program": "our DFT code", "energy_above_hull_meV_per_atom": 97, "magnetic_order": "none"}, "run_times": {"this_property": ["Our DFT code, r²SCAN single point with Bader charges (8 atoms, 1,024 k-points): 6 s on 16 vCPUs (AMD EPYC)."]}}